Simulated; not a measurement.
{"formula": "SrSi2", "space_group": "I4_1/amd", "property": "optical response and colour of a metal", "method": {"name": "r²SCAN", "program": "dft", "known_error": "In our tests on 21 metals, its reflectance near 633 nm missed the measured one by 4 percentage points in the median, but by 19 to 28 in copper, TiN and AuAl₂, and in an earlier test by 38 in VN."}, "notes": ["The spectrum is that of independent particles, without local fields or spin–orbit coupling. The free electrons' damping isn't calculated, but taken as 0.1 eV. The transitions between bands are smeared by 0.1 eV, and their lifetimes, which would smooth peaks and dips, are left out.", "A reflectance is a flat surface's at normal incidence, and the colour is that of its mirror reflection in daylight. They and ε are means over polarisations. The film is free-standing and has that mean ε, and the sunlight is AM1.5G. The sphere is far smaller than the wavelength, and a value for a range is a mean over photon energy. The dip is the lowest clear local minimum from 390 to 750 nm, and its place is only rough.", "The lowest plasmon is taken as the first energy at which ε₁ rises through zero with an ε₂ under 2, or under 5 if that zero is sharp. The strongest peak of energy loss can lie far higher. Over 8 eV ε₁ often grazes zero, so the plasmon can be many eV wide, and another zero could have counted. Its energy hasn't been tested against measurement.", "The remaining notes are on the crystal's structure and ground state.", "The measured crystal that matches it was made under high pressure, and may be only metastable at normal pressure.", "A real form can lie above another if it is made at high pressure or temperature. DFT can also misrank two forms, as r²SCAN puts rutile above anatase, and hcp Co above bcc."], "caution": "The crystal's structure or ground state is in some doubt; see the notes after the results.", "structure": {"origin_choice": 2, "cell": {"a": 4.446, "c": 13.826}, "sites": [["Sr", "4a", 0, 0.75, 0.125], ["Si", "8e", 0, 0.25, 0.291]], "relaxed_in": "r²SCAN", "starting_structure": "a measured one from the Crystallography Open Database"}, "values": {"unscreened_plasma_energy_of_free_electrons_eV": 3.65, "least_unscreened_plasma_energy_over_polarisations_eV": 2.86, "polarisation_of_plasmon_and_onset": "across c", "lowest_plasmon_eV": 13.89, "interband_onset_eV": null, "reflectance_percent": {"450 nm": 36, "550 nm": 42, "633 nm": 55, "650 nm": 58}, "permittivity_at_633_nm": {"ε1": -3.5, "ε2": 11}, "dip_in_reflectance": {"wavelength_nm": 490, "reflectance_percent": 35}, "interband_ε2": {"0.5 eV": 36, "0.75 eV": 37, "1 eV": 42, "1.25 eV": 28, "1.5 eV": 18, "2 eV": 10, "3 eV": 9.8, "5 eV": 7.8}, "plasmonic_quality_−ε1/ε2_at_633_nm": 0.33, "colour_CIELAB": {"L*": 72, "a*": 9, "b*": 10, "C*": 13}, "sunlight_absorbed_by_an_opaque_piece_percent": 44, "daylight_through_a_10_nm_film_percent": 42, "width_of_hyperbolic_range_eV": 0.0, "absorption_of_a_small_sphere_in_water_um2_per_um3": {"400 to 700 nm": 23, "700 to 1350 nm": 5.4}, "mean_interband_ε2_from_800_to_2500_nm": 32}, "ground_state": {"method": "r²SCAN", "program": "dft", "energy_above_hull_meV_per_atom": 11, "magnetic_order": "none"}, "notes_on_the_results": {"notes": ["The free electrons' plasma energy is 3.65 eV (4.0 across c and 2.9 along c). The plasmon is given for light polarised across c, where the crystal conducts best. That polarisation's ε₁ first rises through zero at 2.37 eV, but with an ε₂ of 5.5 that is too damped to count as a plasmon. The lowest zero that is sharp, or has little loss, is the plasmon at 13.89 eV.", "Up to 8 eV, the mean ε₂ of the transitions between bands has a local peak of 13 at 4.0 eV. For light polarised across c, the ε₂ of the transitions between bands is already over 1 at 0.3 eV, the lowest energy that is looked at, so no onset is given. A clear window, in which it stays under 1 just above the plasmon, is looked for only where the plasmon lies under 5 eV.", "At 633 nm, by axis, ε is −5.5 + 7.3i across c and 0.51 + 17i along c. Depending on the polarisation, it reflects 58% across c and 51% along c, a contrast of 7 points.", "Between 0.5 and 5 eV, a small sphere of it in water absorbs with its most prominent peak at 2.21 eV, where its cross-section for each volume is 29 μm² per μm³ and ε is −2.0 + 5.9i for the polarisation that absorbs most. By 5 eV that cross-section has risen further, to 66. The sphere's plasmon needs ε₁ near −3.5 and a small ε₂.", "From 0.53 eV to 1.70 eV, ε₁ is negative for one polarisation and positive for another, and that is the widest of several such stretches. But to count as hyperbolic it has to be larger in size than ε₂ in both, and no such range is 0.05 eV wide. Within that stretch it comes nearest at 1.12 eV, where ε is −28 + 37i across c and 23 + 30i along c.", "The remaining notes are on the crystal's structure and ground state.", "The crystal lies 11 meV per atom above another structure of this formula, a measured one (COD 1542132) in space group P4_132."]}, "run_times": {"this_property": ["r²SCAN single point with independent-particle optics (6 atoms, 512 k-points, 49 empty bands): 2.5 min on 4 vCPUs (AMD EPYC)."]}}